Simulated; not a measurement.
{"property": "how strain changes a point defect's energies", "host": "θ-phase CuAl2", "formula": "CuAl2", "defect": "Hf on a site of Cu", "symbol": "Hf_Cu", "method": "Plane-wave PAW DFT, in a supercell of 96 sites with 6×6×6 k-points, Methfessel–Paxton smearing of 0.2 eV and the defect's own symmetry, at 0 K and without vibrations, dispersion or spin–orbit coupling. It started on that site and was rattled and relaxed, and no other site was searched. PBEsol relaxed the atoms to 0.005 eV/Å without strain, and to 0.01 at each strain of the series. r²SCAN and RPBE each moved the atoms again, without strain. Each method has its own lattice and elastic constants, and its cutoff's middle is 390 eV in PBEsol, 450 eV in r²SCAN and 390 eV in RPBE. Each relaxed cell was searched for lower electronic states of that symmetry. A strained one starts from the unstrained structure and magnetic order, so another form may come lower under strain. Dipoles come from the stress less the perfect supercell's, averaged over the defect's own symmetry.", "known_error": "On about 4×4×4 k-points the main method (PBEsol, or RPBE in Fe, Co and Ni) missed 63 measured volumes of solutes and vacancies in elemental metals by just over 25% of their mean size on average, with every clear sign right, which narrowly fails a mark that was set beforehand. It was worst in iron and for both vacancies that were checked, whose contractions came out about twice the measured ones. No compound was checked. The series' departures from straight lines depend on the k-mesh, and are unsure.", "definitions": "Strain and stress are positive in tension. The conventional cell's a lies along x and its b in the plane of x and y, and tensors are listed as xx, yy, zz, yz, xz and xy. The elastic dipole is minus the formation energy's slope in the strain, with the atoms' chemical potentials fixed. The relaxation volume is that energy's slope in the pressure, where 1 Å³ is 6.24 meV/GPa. It's the crystal's change of volume at a fixed number of sites. An atom's listed neighbours are only its nearest, and may leave out bonds that are over about a tenth longer. Under biaxial strain the crystal is a film on the named plane with a free face, and under uniaxial stress a bar along the named direction with free sides, both by linear elasticity.", "notes": ["In this host the slopes under biaxial strain or uniaxial stress may depend on the k-mesh. In three of eight repeats on a finer k-mesh in non-cubic metals, a single defect's slope under biaxial strain or uniaxial stress moved by 12 to 17%, while its volume held."], "host_crystal": {"space_group": "I4/mcm", "a_b_c_Å": {"PBEsol": [5.999, 5.999, 4.818], "r²SCAN": [6.001, 6.001, 4.8], "RPBE": [6.107, 6.107, 4.913]}, "volume_per_atom_Å3": {"PBEsol": 14.45, "r²SCAN": 14.4, "RPBE": 15.27}, "bulk_modulus_GPa": {"PBEsol": 109, "r²SCAN": 114, "RPBE": 94}, "elastic_constants_in_PBEsol_GPa": {"C11": 186, "C12": 78, "C13": 65, "C33": 194, "C44": 33, "C66": 54}}, "structure_in_PBEsol": {"point_group_within_0.04_Å": "422", "in_words": "One Hf has 2 Cu at 2.48 Å and 8 Al at 2.73 Å, and lies on a site of Cu, which in the perfect crystal has 10 neighbours at a mean 2.53 Å.", "nearest_atoms_Å": ["Hf 0.00 0.00 0.00", "Cu 0.00 0.00 2.48", "Cu 0.00 0.00 -2.48", "Al 2.18 -1.03 1.27", "Al 2.18 1.03 -1.27", "Al 1.03 2.18 1.27", "Al -2.18 1.03 1.27", "Al -1.03 -2.18 1.27", "Al 1.03 -2.18 -1.27", "Al -1.03 2.18 -1.27", "Al -2.18 -1.03 -1.27"]}, "Bader_charges_and_volumes_in_PBEsol": "Hf +0.19 e and 18.3 Å³; the perfect host's Al +0.90 e and 11.9 Å³; the perfect host's Cu -1.81 e and 19.5 Å³", "elastic_dipole_eV": {"PBEsol": [11.9, 11.9, 15.4, 0.0, 0.0, 0.0], "r²SCAN": [13.1, 13.1, 17.0, 0.0, 0.0, 0.0], "RPBE": [10.9, 10.9, 14.3, 0.0, 0.0, 0.0]}, "relaxation_volume_Å3": {"PBEsol": 19.2, "r²SCAN": 20.3, "RPBE": 20.5}, "agreement_of_the_methods": "Each of the defect's volumes and slopes has 3 methods. Of the 3 that aren't close to zero, they agree on every sign, and their range is a median 12% of the largest size. With PBEsol on 8×8×8 k-points, the relaxation volume of the defect is 19.4 Å³ against 19.2, which differs by 1% of the host's volume per atom. Its dipole's components change by up to 0.9 eV and its principal values by 0.9, of at most 15.4.", "series_in_PBEsol": {"hydrostatic_pressure": {"volume_change_%": [-1.5, 0.0, 1.5], "pressure_GPa": [1.69, 0.0, -1.58], "defect": {"change_in_formation_energy_meV": [200, 0, -193], "mean_distance_from_Hf_to_its_2_nearest_Cu_Å": [2.465, 2.478, 2.49]}}, "biaxial_strain_on_(0 0 1)": {"strain_%": [-2.0, -1.0, 0.0, 1.0, 2.0], "stress_GPa": [-4.53, -2.26, 0.0, 2.13, 4.16], "volume_change_per_unit_strain": 1.33, "defect": {"change_in_formation_energy_meV": [310, 145, 0, -130, -261], "mean_distance_from_Hf_to_its_2_nearest_Cu_Å": [2.512, 2.495, 2.478, 2.461, 2.446]}}, "uniaxial_stress_along_[1 0 0]": {"strain_%": [-1.0, 0.0, 1.0], "stress_GPa": [-1.43, 0.0, 1.45], "volume_change_per_unit_strain": 0.44, "defect": {"change_in_formation_energy_meV": [43, 0, -46], "mean_distance_from_Hf_to_its_2_nearest_Cu_Å": [2.483, 2.478, 2.473]}}}, "run_times": ["PBEsol relaxation, in the DFT code (96 atoms): 39 s on 32 vCPUs (Intel Xeon).", "PBEsol relaxation and search for lower states of the perfect supercell, in the DFT code, 2 runs (96 atoms): 37 to 74 s each on 32 vCPUs (AMD EPYC, Intel Xeon).", "PBEsol relaxation and search for lower states, in the DFT code, 2 runs (96 atoms): 140 to 339 s each on 32 vCPUs (AMD EPYC, Intel Xeon).", "PBEsol relaxations and searches for lower states under strain of the perfect supercell, in the DFT code, 3 runs (96 atoms): 70 to 139 s each on 32 vCPUs (AMD EPYC).", "PBEsol relaxations and searches for lower states under strain, in the DFT code, 3 runs (96 atoms): 241 to 802 s each on 32 vCPUs (AMD EPYC, Intel Xeon).", "r²SCAN relaxation and search for lower states of the perfect supercell, in the DFT code (96 atoms): 51 s on 32 vCPUs (AMD EPYC).", "r²SCAN relaxation and search for lower states, in the DFT code (96 atoms): 370 s on 32 vCPUs (Intel Xeon).", "RPBE relaxation and search for lower states of the perfect supercell, in the DFT code (96 atoms): 33 s on 32 vCPUs (AMD EPYC).", "RPBE relaxation and search for lower states, in the DFT code (96 atoms): 176 s on 32 vCPUs (AMD EPYC)."]}